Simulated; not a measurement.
{"formula": "Nb2Ga", "space_group": "I4/mcm", "property": "electric field gradients and quadrupole couplings", "method": {"name": "r²SCAN", "program": "dft", "known_error": "In our tests on 74 crystals, 83 quadrupole couplings of various elements lay typically 10% from the measured ones, and within 25% four times in five, though small ones can be far off."}, "notes": ["The gradients are for atoms at rest. Vzz is the tensor's principal value of largest size. A coupling is the size of eQVzz/h, for the isotope's tabulated quadrupole moment Q (Stone, IAEA, INDC(NDS)-0833, 2021)."], "caution": "Some of these results are doubtful; see the notes after them.", "structure": {"cell": {"a": 6.276, "c": 5.19}, "sites": [["Nb", "8h", 0.1554, 0.6554, 0], ["Ga", "4a", 0, 0, 0.25]], "relaxed_in": "r²SCAN", "starting_structure": "a calculated one from the Alexandria database"}, "values": {"sites": {"Nb": {"Vzz_1e21_V_per_m2": -3.72, "asymmetry": 0.73, "isotope": "93Nb", "quadrupole_coupling_size_MHz": 28.8, "highest_NQR_line_MHz": 4.58}, "Ga": {"Vzz_1e21_V_per_m2": 6.83, "asymmetry": 0.0, "Vzz_axis": "along c (towards a neighbouring Ga)", "isotope": "69Ga", "quadrupole_coupling_size_MHz": 28.2, "highest_NQR_line_MHz": 14.1}}}, "ground_state": {"method": "r²SCAN", "program": "dft", "energy_above_hull_meV_per_atom": 39, "magnetic_order": "none"}, "notes_on_the_results": {"notes": ["By Löwdin's projections, Ga's p orbital along the axis of Vzz holds 0.72 electrons, and the two across it 0.92 each on average. These counts move charge from anions to cations, so they compare only between sites with like neighbours, and to about 0.03 electron. In our tests an imbalance of under 0.2 electron followed the gradient poorly.", "At Nb, a coarser mesh of k-points may change the gradient by up to a quarter, or by 0.04 × 10²¹ V/m² where it is small.", "The remaining notes are on the crystal's structure and ground state.", "Another structure of this formula, one built by analogy with a form of Nb₂Al, in space group P4_2/mnm, lies 26 meV per atom below the crystal."]}, "run_times": {"this_property": ["r²SCAN single point with electric field gradients (6 atoms, 16×16×16 k-mesh): 11 s on 16 vCPUs (AMD EPYC).", "r²SCAN single point with electric field gradients (6 atoms, 1,944 k-points): 15 s on 4 vCPUs (AMD EPYC).", "r²SCAN single point (6 atoms, 864 k-points): 15 s on 4 vCPUs (AMD EPYC).", "Together these used 4.9 vCPU-minutes."]}}